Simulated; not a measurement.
{"formula": "CaHfAu4", "space_group": "P4/mmm", "property": "orbital make-up of the electronic states", "method": {"name": "r²SCAN, with Löwdin's projections of the states", "program": "our DFT code", "known_error": "In our tests on 61 crystals, our DFT code and VASP agreed within 0.05 eV on a centre and 1 point on a share nine times in ten, but another choice of orbitals often changes a share by 10 to 60% of itself, and typically moves a centre by 0.1 eV, or by 0.3 for an early metal's d and 0.7 for a metal's p."}, "notes": ["Our DFT code projects the states on free atoms' orbitals, made orthogonal by Löwdin's method, and our own script averages over energy, so counts and shares are approximate.", "A shell's centre is the mean energy of the middle 80% of its filled states, over all its element's atoms, and its marks are the means around their 10% and 90% points. Its count includes its share of the bonds, so a formally empty shell has one too.", "Energies are from the Fermi level, and states are counted down to −12 eV, or −17 for Hf 5d. A shell may have gaps between its marks, so its centre is a mean and needn't be a level. Weight in a distant band can pull a mark far out, and the centre too.", "Densities of states are of both spins, and are converged to about 5%, except beside narrow peaks and in dips. Those at the Fermi level are averaged over about 0.1 eV, so beside a steep edge they take in its tail.", "The rest of the states lies in shells that aren't named, such as most elements' outer s, or in no orbital, as between the atoms. Most metals' empty p shells aren't projected on, so their neighbours' counts and shares take in part of that weight.", "The empty d shell of Ca is projected on for the shares, and not for the counts.", "The d shell of Ca is wide enough to take in part of the neighbours' states, so its weight at the Fermi level can be too high.", "These states are calculated without spin–orbit coupling, which would split Au 5d and Hf 5d."], "structure": {"cell": {"a": 3.621, "c": 8.943}, "sites": [["Ca", "1a", 0, 0, 0], ["Hf", "1d", 0.5, 0.5, 0.5], ["Au", "2g", 0, 0, 0.3425], ["Au", "2h", 0.5, 0.5, 0.177]], "relaxed_in": "r²SCAN", "starting_structure": "a calculated one from the Alexandria database"}, "values": {"filled_shells": {"Hf 5d": {"electrons_per_atom": 3.1, "centre_eV": -3.27, "lower_mark_eV": -6.6, "upper_mark_eV": -0.4}, "Au 5d": {"electrons_per_atom": 9.7, "centre_eV": -4.82, "lower_mark_eV": -6.3, "upper_mark_eV": -3.4}}, "states_at_the_fermi_level_per_eV_per_atom": 0.35, "mean_states_per_eV_per_atom_in_ranges_from_the_fermi_level": {"−1.5 to 0 eV": 0.39, "−0.3 to 0 eV": 0.34, "0 to 0.3 eV": 0.44, "0 to 1.5 eV": 0.41}, "shares_at_the_fermi_level_percent": {"Hf 5d": 40, "Ca 3d": 14, "Au 5d": 8, "the rest": 38}, "states_at_the_fermi_level_per_eV_per_atom_of_its_element": {"Ca 3d": 0.29, "Hf 5d": 0.83, "Au 5d": 0.041}}, "ground_state": {"method": "r²SCAN", "program": "our DFT code", "energy_above_hull_meV_per_atom": 50, "magnetic_order": "none"}, "notes_on_the_results": {"notes": ["Within 1.5 eV of the Fermi level the density of states, per eV and atom and averaged over about 0.1 eV, is highest (0.54) at +1.45 eV. Within 1.5 eV of the Fermi level it is lowest (0.23) at the lower end of that range."]}, "run_times": {"this_property": ["Our DFT code, r²SCAN single point with density of states, 2 runs (6 atoms, 400 k-points, 2,592-point k-mesh for the density of states): 49 to 58 s each on 4 vCPUs (AMD EPYC).", "Of these, the runs added for the analysis of the shells (methods run: r²SCAN) used 3.3 vCPU-minutes.", "Of these, the runs added for the analysis of the Fermi level (methods run: r²SCAN) used 3.9 vCPU-minutes.", "A calculation may also rest on runs that weren't added for it."]}}